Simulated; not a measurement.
{"formula": "K2SrAsS4", "space_group": "P1", "property": "refractive index and optical absorption", "method": {"name": "r²SCAN+rVV10 by independent particles, moved to HSE06's gap, without excitons, local fields, phonons or spin–orbit coupling", "program": "dft", "known_error": "In our tests on 54 crystals with direct gaps over 1.2 eV, it missed the refractive index measured below the gap by 3% on average, while Abbe numbers were about a quarter too high, and absorption near the edge was often only half the measured."}, "notes": ["Local fields, which are strong in a molecule or a molecular ion, would lower the index most along its bonds, and can halve the birefringence.", "The onsets share the error of HSE06's gap. In our tests on 150 semiconductors to which it gave 1 to 4 eV, HSE06 missed the measured gap by 0.3 eV on average, and was up to about 1 eV too narrow in ionic ones.", "Coordinates of k are in the reciprocal axes of the conventional cell.", "The remaining notes are on the crystal's structure and ground state.", "The gap in r²SCAN+rVV10 is typically 20 to 30% too narrow, by our tests."], "values": {"refractive_index_at_long_wavelengths": 2.07, "electronic_permittivity": 4.3, "refractive_index_at_589_nm": 2.19, "refractive_index_at_589_nm_by_polarisation": {"at 55° from b": 2.1, "at 48° from a": 2.19, "at 29° from c": 2.28}, "birefringence_at_long_wavelengths": 0.132, "birefringence_at_589_nm": 0.182, "abbe_number": null, "onset_of_direct_absorption_at_1_per_μm_eV": 2.7, "onset_above_band_gap_eV": 0.06, "onset_of_direct_absorption_at_10_per_μm_eV": 3.64, "direct_absorption_at_589_nm_per_μm": 0, "efficiency_of_an_ideal_solar_cell_0.5_μm_thick_by_direct_absorption_percent": 8.5}, "structure": {"cell": {"a": 7.612, "b": 8.163, "c": 8.206, "alpha": 66.73, "beta": 75.2, "gamma": 78.68}, "sites": [["K", "1a", 0, 0, 0], ["K", "1a", 0.0045, 0.9433, 0.4921], ["K", "1a", 0.0486, 0.4836, 0.112], ["K", "1a", 0.5125, 0.9298, 0.4786], ["Sr", "1a", 0.553, 0.4146, 0.4417], ["Sr", "1a", 0.5738, 0.3945, 0.9225], ["As", "1a", 0.0651, 0.3877, 0.683], ["As", "1a", 0.5111, 0.922, 0.9941], ["S", "1a", 0.2129, 0.2773, 0.4688], ["S", "1a", 0.2567, 0.5722, 0.6788], ["S", "1a", 0.3167, 0.0921, 0.1192], ["S", "1a", 0.3724, 0.7626, 0.9169], ["S", "1a", 0.6841, 0.0996, 0.7572], ["S", "1a", 0.6891, 0.7548, 0.1777], ["S", "1a", 0.7611, 0.2308, 0.2142], ["S", "1a", 0.8308, 0.576, 0.5643]], "relaxed_in": "r²SCAN+rVV10", "starting_structure": "a calculated one from the Alexandria database"}, "ground_state": {"method": "r²SCAN+rVV10", "program": "dft", "energy_above_hull_meV_per_atom": 73, "magnetic_order": "none"}, "notes_on_the_results": {"notes": ["Every transition is moved up by 0.69 eV, which makes the least direct gap 2.68 eV, as in HSE06. The band gap in HSE06 is 2.64 eV, and without phonons nothing is absorbed between the two.", "The transition across r²SCAN+rVV10's least direct gap, at a point near k = (0.33, 0.1, −0.17), is weak: its Kane energy 2|p|²/m is 0.16 eV, as a mean over polarisations. The first transition at that point whose mean Kane energy is 1 eV or more lies 2.82 eV higher.", "Some polarisation reaches 1 per μm at 2.68 eV, and at 2.86 eV all of them do, a spread of 0.18 eV. The first polarisation lies at 36° from c and the last at 31° from b, 89° apart.", "Up to 10 eV, the mean ε₂, smoothed by 0.1 eV, has peaks of 2.0 at 3.8 eV and 7.4 at 7.6 eV.", "The mean index rises by 0.1325 from 656 to 486 nm, for an Abbe number of 9.0, which doesn't count, since the crystal absorbs at or near those wavelengths.", "Sunlight (AM1.5G) offers 4.6 mA/cm² above the band gap of 2.64 eV, of which a film 500 nm thick on a mirror, with no reflection at its front, absorbs 4.0. With only the radiative loss of a perfect absorber with that gap, a film's efficiency would be 8.5%."]}, "run_times": {"this_property": ["HSE06 single point with band energies (16 atoms, 3×3×3 k-mesh, bands at 13 k-points): 36 s on 32 vCPUs (Intel Xeon).", "r²SCAN+rVV10 single point with independent-particle optics (16 atoms, 36 k-points, 157 bands, k·p interpolation between the k-points): 44 s on 16 vCPUs (Intel Xeon).", "r²SCAN+rVV10 single point with independent-particle optics (16 atoms, 36 k-points, 1 k-point for the optics, 40 empty bands): 31 s on 16 vCPUs (Intel Xeon).", "Together these used 39 vCPU-minutes."]}}